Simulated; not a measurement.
{"formula": "Pa2AmO7", "space_group": "R-3m", "property": "refractive index and optical absorption", "method": {"name": "r²SCAN by independent particles, moved to HSE06's gap, without excitons, local fields, phonons or spin–orbit coupling", "program": "dft", "known_error": "We have no test on magnets, and in our tests on 54 other crystals with direct gaps over 1.2 eV, it missed the refractive index measured below the gap by 3% on average."}, "notes": ["Spin–orbit coupling, which is left out, splits a partly filled f shell, and may change the gap and this spectrum markedly.", "The onsets share the error of HSE06's gap. We have no test on such magnets, and in our tests on four magnetic dioxides of actinides HSE06 missed the measured gap by 0.3 eV on average.", "The remaining notes are on the crystal's structure and ground state.", "Nearly all the compounds of Am from which the hull is built are copies of like elements' compounds, so a missing competing phase is likelier than usual.", "Few compounds of Pa have been made, so a missing competing phase is likelier than usual.", "A partly filled 5f shell has several states in r²SCAN, and a calculation can end in one that is up to 0.1 eV per atom above the lowest, with another gap and another ranking of the magnetic orders. In our tests against measurement, r²SCAN bound trivalent americium too weakly, by about 0.8 eV for each Am atom, and tetravalent by 0.4. So it can make americium divalent where it really isn't.", "The ground state's moments on americium are the spins alone, without the orbital moments that spin–orbit coupling brings. In trivalent americium, the usual kind, the orbital moment cancels the spin, so americium may really have no moment.", "r²SCAN puts the filled 5f levels of americium too high and the empty ones too low, so the real gap may be much wider than r²SCAN's, as it was by 1.5 to 2 eV in our tests of three dioxides.", "r²SCAN can choose the wrong magnetic order, or give one to a crystal that really has none."], "caution": "Some of these results are doubtful; see the notes after them.", "structure": {"cell": {"a": 3.875, "c": 30.992}, "sites": [["Pa", "6c", 0, 0, 0.4326], ["Am", "3a", 0, 0, 0], ["O", "3b", 0, 0, 0.5], ["O", "6c", 0, 0, 0.0725], ["O", "6c", 0, 0, 0.222], ["O", "6c", 0, 0, 0.3581]], "relaxed_in": "r²SCAN", "starting_structure": "a guess, made by putting other elements into another crystal's structure, with its cell estimated from like compounds, by learned potentials and a fit to DFT's volumes"}, "values": {"refractive_index_at_long_wavelengths": 2.29, "electronic_permittivity": 5.26, "refractive_index_at_589_nm": 2.41, "refractive_index_at_589_nm_by_polarisation": {"across c": 2.35, "along c": 2.52}, "birefringence_at_long_wavelengths": 0.125, "birefringence_at_589_nm": 0.165, "abbe_number": null, "onset_of_direct_absorption_at_1_per_μm_eV": 2.48, "onset_above_band_gap_eV": 0.28, "onset_of_direct_absorption_at_10_per_μm_eV": 2.87, "direct_absorption_at_589_nm_per_μm": 0, "efficiency_of_an_ideal_solar_cell_0.5_μm_thick_by_direct_absorption_percent": 10.9}, "ground_state": {"method": "r²SCAN", "program": "dft", "energy_above_hull_meV_per_atom": 21, "magnetic_order": "antiferromagnetic", "kind_of_order_is_decided_in_this_method": false}, "notes_on_the_results": {"notes": ["Every transition is moved up by 1.63 eV, which makes the least direct gap 2.24 eV, as in HSE06. The band gap in HSE06 is 2.19 eV, and without phonons nothing is absorbed between the two.", "The transition across r²SCAN's least direct gap is forbidden or nearly so: its Kane energy 2|p|²/m is under 0.01 eV. No transition at that point up to 3.0 eV higher has a mean Kane energy of 1 eV.", "Some polarisation reaches 1 per μm at 2.46 eV, and at 2.69 eV all of them do, a spread of 0.22 eV. By axis, it is first reached at 2.47 eV across c and 2.65 eV along c. In between, the strongest absorption falls back to 0.76 per μm, at 2.63 eV.", "Up to 9 eV, the mean ε₂, smoothed by 0.1 eV, has peaks of 1.4 at 2.8 eV, 1.1 at 3.5 eV, 4.7 at 5.3 eV and 7.3 at 6.1 eV.", "The mean index rises by 0.1077 from 656 to 486 nm, for an Abbe number of 13.1, which doesn't count, since the crystal absorbs at or near those wavelengths.", "Sunlight (AM1.5G) offers 10.7 mA/cm² above the band gap of 2.19 eV, of which a film 500 nm thick on a mirror, with no reflection at its front, absorbs 6.3. With only the radiative loss of a perfect absorber with that gap, a film's efficiency would be 10.9%. That is as uncertain as the absorption near the edge.", "The shift exceeds the gap that it corrects, so the strength of the absorption near the edge is uncertain. Where that absorption is strong, the index is uncertain too, even at long wavelengths. In a magnet one shift for all transitions is crude, and those within an ion's own shell, which colour many such crystals, are missing. With Pa and Am, spin–orbit coupling could lower the edge by anything from almost nothing to about 1.2 eV, and no value from this spectrum is corrected for that. If p, d or f levels of Pa and Am form a band edge, spin–orbit coupling mixes them, which can brighten a weak or forbidden transition, though not one that parity forbids, and can shrink the spread between polarisations. r²SCAN misplaces the f levels of Pa and Am, so the transitions from or to them are unreliable.", "The order of its spins splits polarisations that the given structure makes alike, so the spread of the onsets is unsure, and the birefringence may owe something to that order.", "The remaining notes are on the crystal's structure and ground state.", "The magnetic order is undecided, since the states that were compared may fill their orbitals differently."]}, "run_times": {"this_property": ["HSE06 single point with band energies, 2 runs (20 atoms, 30 k-points, bands at 7 k-points, spin-polarised): 9.4 to 11 min each on 16 vCPUs (Intel Xeon).", "PBEsol+U single point, 2 runs (20 atoms, 12 k-points, spin-polarised): 58 s to 3.0 min each on 4 vCPUs (Intel Xeon).", "PBEsol+U search for the lowest filling of the orbitals (20 atoms, 12 k-points, spin-polarised, light settings): 2.6 min on 4 vCPUs (Intel Xeon).", "r²SCAN single point with independent-particle optics, 2 runs (20 atoms, 150 k-points, spin-polarised): 63 s (1 k-point for the optics, 98 empty bands) and 26 min (131 empty bands, k·p interpolation between the k-points) on 16 vCPUs (Intel Xeon).", "Together these used 13 vCPU-hours."]}}